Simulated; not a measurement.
{"formula": "RbPbIBr2", "space_group": "P4/mbm", "property": "refractive index and optical absorption", "method": {"name": "r²SCAN+rVV10 by independent particles, moved to HSE06's gap, without excitons, local fields, phonons or spin–orbit coupling", "program": "dft", "known_error": "In our tests on 54 crystals with direct gaps over 1.2 eV, it missed the refractive index measured below the gap by 3% on average, while Abbe numbers were about a quarter too high, and absorption near the edge was often only half the measured."}, "notes": ["If p, d or f levels of Pb and I form a band edge, spin–orbit coupling mixes them, which can shrink the spread between polarisations.", "The onsets share the error of HSE06's gap. In our tests on 56 compounds of Tl, Pb or Bi, HSE06 without spin–orbit coupling missed the measured gap by 0.5 eV on average, and was usually too wide.", "If this is a halide perovskite, its gap with the coupling is far too narrow: in our tests by 0.5 eV with germanium, and in static cubic cells by 1.1 to 2.1 with tin and 1.5 with lead.", "The remaining notes are on the crystal's structure and ground state.", "Without spin–orbit coupling, the gap in r²SCAN+rVV10 of a compound of Pb, Bi or Po can be far wider than the real one, as it is in PbTe and Bi₂Te₃.", "With spin–orbit coupling a gap in r²SCAN+rVV10 is usually too narrow, so it needn't be nearer the real one than the gap without."], "caution": "Some of these results are doubtful; see the notes after them.", "values": {"refractive_index_at_long_wavelengths": 2.13, "electronic_permittivity": 4.55, "refractive_index_at_589_nm": 2.38, "refractive_index_at_589_nm_by_polarisation": {"across c": 2.17, "along c": 2.76}, "birefringence_at_long_wavelengths": 0.261, "birefringence_at_589_nm": 0.59, "abbe_number": null, "onset_of_direct_absorption_at_1_per_μm_eV": 2.19, "onset_above_band_gap_eV": 0.05, "onset_of_direct_absorption_at_10_per_μm_eV": 2.97, "direct_absorption_at_589_nm_per_μm": 0, "efficiency_of_an_ideal_solar_cell_0.5_μm_thick_by_direct_absorption_percent": 17.9}, "structure": {"cell": {"a": 7.981, "c": 6.326}, "sites": [["Rb", "2c", 0, 0.5, 0.5], ["Pb", "2a", 0, 0, 0], ["I", "2b", 0, 0, 0.5], ["Br", "4g", 0.1664, 0.6664, 0]], "relaxed_in": "r²SCAN+rVV10", "starting_structure": "a calculated one, made by putting other elements into a structure from the Materials Project or the Crystallography Open Database and relaxing it with the learned potential PET-OMat"}, "ground_state": {"method": "r²SCAN+rVV10", "program": "dft", "energy_above_hull_meV_per_atom": 41, "magnetic_order": "none"}, "notes_on_the_results": {"notes": ["Every transition is moved up by 0.26 eV, which makes the least direct gap 2.14 eV, as in HSE06. That is also its band gap.", "The transition across r²SCAN+rVV10's least direct gap, at Z, is allowed: its Kane energy 2|p|²/m is 4.40 eV, as a mean over polarisations (0.00 across c and 13 along c).", "Some polarisation reaches 1 per μm at 2.15 eV, and at 2.75 eV all of them do, a spread of 0.60 eV. By axis, it is first reached at 2.75 eV across c and 2.15 eV along c.", "Up to 9 eV, the mean ε₂, smoothed by 0.1 eV, has peaks of 5.3 at 4.8 eV and 3.8 at 7.3 eV.", "The mean index rises by 0.1961 from 656 to 486 nm, for an Abbe number of 7.1, which doesn't count, since the crystal absorbs at or near those wavelengths.", "Sunlight (AM1.5G) offers 11.8 mA/cm² above the band gap of 2.14 eV, of which a film 500 nm thick on a mirror, with no reflection at its front, absorbs 10.6. With only the radiative loss of a perfect absorber with that gap, a film's efficiency would be 17.9%.", "Spin–orbit coupling, which is left out, narrows the least direct gap by 0.86 eV, and may move the onsets by as much. The absorption at 589 nm could then be much stronger. A solar cell's efficiency could be far from this one."]}, "run_times": {"this_property": ["HSE06 single point with band energies (10 atoms, 36 k-points, bands at 2 k-points): 25 s on 16 vCPUs (Intel Xeon).", "r²SCAN+rVV10 single point with independent-particle optics (10 atoms, 48 k-points, 12-point k-mesh for the optics, 122 bands, k·p interpolation between the k-points): 27 s on 4 vCPUs (AMD EPYC).", "r²SCAN+rVV10 single point with independent-particle optics (10 atoms, 48 k-points, 1 k-point for the optics, 23 empty bands): 12 s on 4 vCPUs (AMD EPYC).", "Together these used 9.3 vCPU-minutes."]}}